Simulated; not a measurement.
{"formula": "ScB2", "space_group": "P6/mmm", "property": "electron–phonon coupling and superconductivity", "method": {"name": "Harmonic phonons and their coupling to the electrons by linear response in r²SCAN, without spin–orbit coupling, and then the isotropic Eliashberg equations, with an assumed μ* of 0.13, the conventional value (arXiv:cond-mat/9604124), which we take at the phonons' root mean square energy", "program": "dft", "known_error": "In our tests on 39 superconductors it gave 0.3 to 5.5 times the measured transition temperature, and typically 1.3 times, on 20 its λ was typically 1.5 times the value inferred from experiment, and a few metals that hardly superconduct, or don't, got transitions of up to 12 K."}, "notes": ["The mesh of phonons stands for a supercell 13 Å wide. The electrons' smearing of 0.4 eV, with which the phonons were calculated, can hide a weak charge-density wave.", "A transition temperature of zero means that none was found down to 0.1 K.", "Our own script gets the gap at 0 K, which is Δ and not 2Δ, from the isotropic transition by Mitrović's fit, the coherence length from that gap, and the penetration depth from λ and the plasma energy, as means over directions for a crystal without defects."], "caution": "Some of these results are doubtful; see the notes after them.", "values": {"electron_phonon_coupling_lambda": 0.32, "lambda_by_the_element_that_moves": {"Sc": 0.12, "B": 0.2}, "three_lowest_branches_share_of_lambda_percent": 36, "most_strongly_coupled_share_of_the_zone_that_gives_half_of_lambda_percent": 40, "superconducting_temperature_K": 0.1, "superconducting_temperature_at_other_mu_star_K": {"0.10": 0.48, "0.16": 0}, "superconducting_temperature_anisotropic_K": 0.18, "superconducting_temperature_by_mcmillans_formula_K": 0.12, "superconducting_temperature_by_allen_and_dynes_formula_K": 0.12, "superconducting_gap_meV": 0.016, "london_penetration_depth_nm": 41, "coherence_length_nm": 6600, "sommerfeld_coefficient_with_phonon_enhancement_mJ_per_K2_per_mol_of_formula_units": 2.6, "states_of_both_spins_at_fermi_level_per_eV_per_atom": 0.28, "plasma_energy_eV": 5.6, "root_mean_square_fermi_speed_1e6_m_per_s": 0.65, "coupling_weighted_logarithmic_mean_phonon_energy_meV": 54, "coupling_weighted_root_mean_square_phonon_energy_meV": 61, "lambda_times_mean_square_phonon_energy_meV2": 1200, "phonon_energy_below_which_half_of_lambda_lies_meV": 60, "highest_phonon_energy_meV": 99}, "measured": ["Measured: Sommerfeld coefficient 0.733 mJ/(K²·mol of atoms)."], "structure": {"cell": {"a": 3.142, "c": 3.526}, "sites": [["Sc", "1a", 0, 0, 0], ["B", "2d", "1/3", "2/3", 0.5]], "relaxed_in": "r²SCAN", "starting_structure": "a measured one from the Crystallography Open Database"}, "ground_state": {"method": "r²SCAN", "program": "dft", "energy_above_hull_meV_per_atom": 0, "magnetic_order": "none"}, "notes_on_the_results": {"notes": ["The anisotropic transition temperature is from equations that let the gap vary over the Fermi surface, and follow the density of states away from the Fermi level. At a quarter of that temperature, the middle 90% of the states at the Fermi level have gaps of 0.013 to 0.035 meV, a spread of 86% of their mean. With a transition under 1 K, that spread is unsure, and isn't among the values.", "With an eighth of the points on the mesh for the Fermi surface, λ comes out within 1%, and the transition within 0.1 K. The full mesh's density of states is within 3% of the converged one. The phonons' own mesh wasn't refined."]}, "run_times": {"this_property": ["r²SCAN single point (3 atoms, 448 k-points): 1 s on 4 vCPUs (Intel Xeon).", "r²SCAN relaxation, 2 runs (3 atoms, 4 steps): 5 s (1,584 k-points) and 16 s (8,379 k-points) on 4 vCPUs (Intel Xeon).", "r²SCAN DFPT electron–phonon coupling with its ground state, Boltzmann resistivity and Eliashberg equations (3 atoms, 12×12×12 k-mesh, 4×4×4 q-mesh, 32×32×32 fine k- and q-mesh): 12 min on 16 vCPUs (AMD EPYC).", "Together these used 3.1 vCPU-hours."]}}